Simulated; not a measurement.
{"material": "amorphous SiO₂/largely crystalline HfO₂ with an oxide layer of 75% Nb and 25% Mg", "family": "dipole layers between amorphous silica and largely crystalline hafnia", "design": {"dopant": "Mg", "codopant": "Nb", "share": 75}, "added_cations_1e14_per_cm2": {"Mg": 1.81, "Nb": 5.44}, "method": "Learned potentials made this structure. NEP89 quenched the two films, and PET-MAD relaxed them, and then, with every mass set to 25 u, melted the middle of the stack at 5000 K, held it at 3200 K for 4.5 ps, cooled it to 1400 K in 9 ps and then to 100 K, and relaxed it. r²SCAN at 500 eV (PAW, Γ point, dipole correction) then relaxed it for up to 12 steps, towards 0.12 eV/Å. Atoms tagged 0 stayed where the potentials put them, and those tagged 2 moved as one body. The undoped stacks' and crystalline oxides' values were calculated beforehand in the DFT code, with the same PAW files. A threshold shift is the vacuum step of a blank, which is the same stack with a layer of HfO₂, less this stack's.", "check_against_measurements": "This method missed its check: for six elements, differences between mean shifts were 0.32 V off, where 0.25 was allowed and predicting no change gives 0.44. That supports a large change's direction, and not its size. The other quantities are unchecked. No measured shift was compared for Nb.", "limits": "There is no silicon channel, gate metal or fixed charge, and the layer was put at the interface by hand. The potentials have no explicit long-range electrostatics. PET-MAD's energies favour large dipoles more than r²SCAN's do, so it probably exaggerates differences between layers. The slab's free faces can set its gap. The melt's height is fixed by an assumed volume for each oxide, which the added thickness mostly repeats.", "note": "This is one small glass. Its step scatters from glass to glass by 0.6 to 1.2 V, depending on the layer, so only the mean of many is a prediction. A state's shares are as the DFT code divides it among the atoms, and another division would give other shares.", "zero_of_the_shifts": "The blank only adds HfO₂ to HfO₂, which should shift nothing, yet its vacuum step lies 0.26 ± 0.05 V from that of the stack with no layer, for an unknown cause. So the zero of these shifts is unsure by about that much, and those from the blank were mostly more negative than the measured ones. This layer's mean shift is negative from the blank and positive from the stack with no layer, so the calculation doesn't show which way it moves a threshold.", "threshold_shift_of_all_cells_V": {"mean": -0.23, "standard_error": 0.07, "cells": 128, "mean_from_the_stack_with_no_layer": 0.035}, "r2SCAN": {"vacuum_step_hafnia_less_silica_eV": -0.795, "slab_gap_eV": 2.853, "highest_filled_state_shares": {"O": 0.95, "Si": 0.0, "Hf": 0.05, "Nb": 0.0, "Mg": 0.0}, "lowest_empty_state_shares": {"O": 0.31, "Si": 0.01, "Hf": 0.02, "Nb": 0.66, "Mg": 0.0}, "threshold_shift_V": -1.204, "largest_force_left_eV_per_angstrom": 0.413, "dopants": {"Mg": {"effective_coordination_number": 5.28, "oxygen_bond_angstrom": 2.034, "share_of_its_oxygens_on_Si": 0.0, "share_of_its_oxygens_on_Hf": 1.0}, "Nb": {"effective_coordination_number": 4.61, "oxygen_bond_angstrom": 1.914, "share_of_its_oxygens_on_Si": 0.18, "share_of_its_oxygens_on_Hf": 0.59}}, "Si_O_Si_bridges": 45, "oxygens_on_one_Si": 6, "O_O_bonds": 0}, "HSE06_on_that_structure": {"vacuum_step_hafnia_less_silica_eV": -0.837, "slab_gap_eV": 3.9}, "structure_from_the_learned_potentials": {"cell_angstrom": [10.5, 10.5, 29.0], "elements": "O O O O Si O O Si O O O Si O O Si O O Si O O O O O O O O O O Si O Si O Si O O Si O Si O O O O Si O Si O O Si O O Si Si Si O O Si O O O O O Si Si O Si Si O Si Si Si O O O O O O O O O O O Hf Hf O Hf Hf O O O O O O O O O O O O O Hf O Hf O Hf O O O Hf O O O O Hf O O O O O Hf O Hf O Hf Hf Hf Hf Hf Hf Hf Hf O O O Hf Hf O O Hf O O O Hf O Hf O O O Nb Mg Nb O Nb O O O O O O O O O Nb Nb O Nb O Mg O O", "tags": "1011110101001111001100110100100110001000100101010101011100000001010010011121111122212121112221212222221212111222111122121121111121221222222211121111111111111111111111111", "positions_angstrom": [[1.21, 2.24, 9.51], [8.316, 8.392, 5.361], [5.536, 3.499, 11.408], [3.333, 6.676, 16.239], [1.321, 2.846, 11.012], [9.012, 5.435, 15.175], [6.318, 6.711, 5.182], [4.262, 3.478, 10.365], [1.421, 1.264, 5.436], [4.406, 2.052, 9.555], [6.534, 1.057, 5.861], [5.37, 5.598, 5.874], [4.604, 7.743, 11.655], [4.204, 4.828, 9.416], [7.616, 10.292, 10.873], [8.852, 8.629, 14.317], [9.181, 1.003, 5.502], [1.27, 0.757, 8.733], [6.39, 0.561, 10.207], [8.175, 4.051, 12.117], [0.269, 9.429, 5.637], [5.67, 9.144, 5.669], [0.413, 4.118, 11.543], [3.516, 7.41, 9.18], [2.613, 5.385, 7.477], [7.04, 4.444, 17.488], [7.86, 4.992, 8.038], [8.038, 2.604, 7.219], [5.133, 6.704, 12.756], [3.978, 0.631, 5.637], [2.709, 4.539, 6.093], [9.273, 5.836, 10.297], [3.606, 8.32, 10.528], [3.137, 3.019, 6.39], [5.168, 0.045, 7.934], [8.206, 8.943, 8.261], [0.725, 1.684, 12.001], [0.126, 0.5, 6.019], [1.202, 4.577, 5.5], [2.591, 0.856, 7.806], [2.866, 3.32, 11.228], [9.595, 8.329, 7.682], [6.825, 8.054, 5.943], [6.26, 5.875, 11.964], [2.78, 1.459, 6.305], [1.294, 10.253, 9.995], [8.992, 4.563, 5.698], [6.571, 4.332, 12.361], [10.44, 6.802, 5.708], [10.088, 8.781, 18.113], [10.389, 5.257, 6.181], [1.472, 9.748, 11.594], [3.793, 6.082, 8.317], [10.488, 9.768, 12.255], [9.218, 3.526, 9.703], [9.918, 0.805, 12.46], [3.939, 5.173, 5.205], [8.042, 10.459, 7.695], [7.034, 8.044, 7.572], [0.086, 0.824, 7.632], [4.993, 6.322, 7.274], [9.786, 8.22, 6.067], [7.77, 4.099, 6.688], [8.145, 9.11, 9.874], [9.235, 4.966, 8.908], [4.958, 0.525, 9.457], [6.305, 4.276, 6.03], [5.329, 0.082, 6.311], [9.378, 4.363, 11.103], [7.97, 1.132, 6.584], [10.423, 5.112, 7.816], [2.158, 8.32, 11.258], [6.382, 4.217, 13.951], [4.548, 3.362, 19.976], [5.748, 6.998, 23.764], [0.462, 7.157, 16.109], [2.06, 10.493, 19.985], [7.192, 3.712, 19.99], [4.833, 10.475, 20.022], [7.067, 9.605, 12.273], [8.511, 1.747, 22.002], [1.791, 8.744, 23.39], [4.377, 10.495, 22.291], [7.538, 1.507, 18.721], [9.624, 3.497, 22.291], [5.834, 5.07, 19.664], [5.789, 5.241, 21.808], [10.163, 1.646, 18.055], [4.752, 8.675, 18.092], [5.941, 7.51, 13.948], [8.19, 6.993, 23.816], [2.938, 10.494, 23.815], [3.262, 5.245, 22.003], [6.231, 10.065, 15.231], [0.497, 6.996, 23.762], [1.855, 6.849, 19.613], [5.748, 3.494, 23.766], [0.54, 8.743, 21.805], [2.938, 3.494, 23.818], [1.79, 5.244, 23.39], [8.189, 10.494, 23.814], [7.043, 8.743, 23.391], [6.953, 6.739, 19.52], [1.791, 1.742, 23.39], [9.887, 7.049, 20.168], [0.539, 5.245, 21.804], [10.015, 10.49, 20.174], [0.871, 8.808, 19.711], [4.534, 7.051, 20.16], [3.261, 1.746, 22.002], [8.513, 8.744, 22.001], [8.51, 5.246, 22.0], [5.881, 8.647, 19.737], [3.501, 10.335, 16.176], [9.654, 5.449, 18.088], [8.893, 10.428, 16.474], [8.189, 3.496, 23.818], [5.789, 1.736, 21.808], [3.411, 7.133, 18.296], [0.538, 1.736, 21.806], [7.505, 4.102, 15.617], [1.9, 3.569, 19.864], [7.041, 1.743, 23.392], [8.589, 7.324, 18.607], [3.452, 10.454, 18.401], [0.654, 5.188, 19.596], [0.874, 1.697, 19.69], [8.467, 3.184, 18.541], [4.376, 3.496, 22.294], [3.249, 3.521, 18.296], [2.938, 6.994, 23.816], [5.789, 8.742, 21.808], [1.591, 4.793, 17.674], [9.627, 10.495, 22.289], [7.041, 5.244, 23.392], [3.261, 8.744, 22.001], [0.498, 3.496, 23.76], [4.376, 6.996, 22.291], [5.748, 10.496, 23.764], [0.497, 10.495, 23.762], [9.881, 3.457, 20.062], [10.115, 1.433, 15.874], [4.004, 5.813, 13.512], [9.627, 6.995, 22.289], [2.232, 8.839, 18.146], [9.259, 3.24, 16.33], [2.35, 1.689, 18.169], [9.754, 8.754, 16.096], [5.946, 1.846, 19.803], [7.082, 8.976, 14.016], [7.65, 9.104, 19.06], [3.198, 5.215, 15.186], [0.774, 10.01, 15.462], [3.827, 3.806, 16.154], [4.342, 5.294, 18.292], [4.857, 1.523, 17.675], [1.482, 1.94, 15.19], [1.369, 4.834, 14.931], [8.71, 0.879, 11.361], [8.302, 7.663, 16.643], [2.402, 10.312, 12.876], [5.282, 1.168, 15.852], [2.438, 0.446, 14.727], [4.07, 9.842, 10.165], [0.032, 5.376, 16.224], [6.772, 2.198, 15.656], [8.819, 0.078, 18.566], [9.459, 1.203, 13.941], [4.126, 1.529, 14.437]]}, "structure_after_r2SCAN": {"cell_angstrom": [10.5, 10.5, 29.0], "elements": "O O O O Si O O Si O O O Si O O Si O O Si O O O O O O O O O O Si O Si O Si O O Si O Si O O O O Si O Si O O Si O O Si Si Si O O Si O O O O O Si Si O Si Si O Si Si Si O O O O O O O O O O O Hf Hf O Hf Hf O O O O O O O O O O O O O Hf O Hf O Hf O O O Hf O O O O Hf O O O O O Hf O Hf O Hf Hf Hf Hf Hf Hf Hf Hf O O O Hf Hf O O Hf O O O Hf O Hf O O O Nb Mg Nb O Nb O O O O O O O O O Nb Nb O Nb O Mg O O", "tags": "1011110101001111001100110100100110001000100101010101011100000001010010011121111122212121112221212222221212111222111122121121111121221222222211121111111111111111111111111", "positions_angstrom": [[1.224, 2.19, 9.555], [8.316, 8.392, 5.361], [5.53, 3.578, 11.412], [4.079, 6.031, 15.74], [1.342, 2.772, 11.065], [9.814, 4.577, 14.695], [6.318, 6.711, 5.182], [4.251, 3.522, 10.376], [1.421, 1.264, 5.436], [4.432, 2.142, 9.506], [6.534, 1.057, 5.861], [5.37, 5.598, 5.874], [4.885, 7.847, 11.267], [4.168, 4.9, 9.471], [7.633, 10.338, 10.766], [9.014, 8.206, 13.918], [9.181, 1.003, 5.502], [1.27, 0.757, 8.733], [6.4, 0.632, 10.148], [8.19, 3.965, 12.154], [0.269, 9.429, 5.637], [5.67, 9.144, 5.669], [0.401, 4.017, 11.567], [3.55, 7.518, 8.965], [2.613, 5.385, 7.477], [7.559, 4.167, 17.155], [7.86, 4.992, 8.038], [8.038, 2.604, 7.219], [5.36, 6.833, 12.409], [3.978, 0.631, 5.637], [2.709, 4.539, 6.093], [9.302, 5.788, 10.326], [3.693, 8.371, 10.328], [3.137, 3.019, 6.39], [5.168, 0.045, 7.934], [8.206, 8.943, 8.261], [0.756, 1.574, 12.008], [0.126, 0.5, 6.019], [1.202, 4.577, 5.5], [2.591, 0.856, 7.806], [2.88, 3.282, 11.252], [9.595, 8.329, 7.682], [6.825, 8.054, 5.943], [6.553, 5.949, 11.756], [2.78, 1.459, 6.305], [1.29, 10.119, 9.846], [8.992, 4.563, 5.698], [6.612, 4.422, 12.286], [10.44, 6.802, 5.708], [10.508, 8.085, 17.559], [10.389, 5.257, 6.181], [1.51, 9.527, 11.376], [3.793, 6.082, 8.317], [10.533, 9.569, 12.011], [9.208, 3.508, 9.683], [9.973, 0.597, 12.246], [3.939, 5.173, 5.205], [8.042, 10.459, 7.695], [7.034, 8.044, 7.572], [0.086, 0.824, 7.632], [4.993, 6.322, 7.274], [9.786, 8.22, 6.067], [7.77, 4.099, 6.688], [8.095, 9.07, 9.854], [9.235, 4.966, 8.908], [4.957, 0.604, 9.423], [6.305, 4.276, 6.03], [5.329, 0.082, 6.311], [9.387, 4.302, 11.104], [7.97, 1.132, 6.584], [10.423, 5.112, 7.816], [2.258, 8.133, 11.055], [6.309, 4.427, 13.906], [4.968, 2.797, 19.546], [6.195, 6.376, 23.237], [1.059, 6.697, 15.48], [2.482, 9.86, 19.46], [7.572, 3.048, 19.506], [5.275, 9.868, 19.485], [7.156, 9.736, 12.2], [8.958, 1.124, 21.475], [2.238, 8.121, 22.863], [4.824, 9.872, 21.764], [7.931, 0.869, 18.23], [10.071, 2.874, 21.764], [6.304, 4.484, 19.158], [6.236, 4.619, 21.281], [10.532, 1.036, 17.598], [5.184, 8.06, 17.568], [6.02, 7.658, 13.661], [8.637, 6.37, 23.289], [3.385, 9.872, 23.288], [3.709, 4.622, 21.476], [6.545, 10.065, 15.108], [0.944, 6.374, 23.235], [2.307, 6.248, 19.124], [6.195, 2.872, 23.239], [0.987, 8.12, 21.278], [3.386, 2.872, 23.291], [2.237, 4.622, 22.863], [8.636, 9.871, 23.288], [7.49, 8.121, 22.865], [7.424, 6.144, 19.115], [2.238, 1.12, 22.864], [10.321, 6.406, 19.633], [0.986, 4.622, 21.277], [10.439, 9.845, 19.64], [1.293, 8.172, 19.169], [4.979, 6.449, 19.619], [3.708, 1.123, 21.475], [8.96, 8.121, 21.474], [8.957, 4.623, 21.473], [6.33, 8.039, 19.202], [3.833, 10.053, 15.744], [10.264, 4.854, 17.5], [9.19, 9.735, 16.066], [8.636, 2.873, 23.291], [6.236, 1.114, 21.281], [3.872, 6.505, 17.813], [0.985, 1.113, 21.279], [7.951, 3.852, 15.282], [2.33, 2.956, 19.346], [7.488, 1.12, 22.865], [9.024, 6.601, 18.067], [3.867, 9.853, 17.892], [1.126, 4.586, 19.092], [1.302, 1.078, 19.189], [8.873, 2.545, 18.093], [4.823, 2.873, 21.768], [3.756, 2.872, 17.846], [3.386, 6.371, 23.289], [6.236, 8.12, 21.281], [2.17, 4.286, 17.17], [10.074, 9.873, 21.762], [7.488, 4.622, 22.866], [3.708, 8.122, 21.474], [0.945, 2.874, 23.233], [4.823, 6.374, 21.764], [6.196, 9.873, 23.237], [0.944, 9.872, 23.235], [10.313, 2.857, 19.547], [10.327, 0.845, 15.536], [4.2, 5.839, 12.93], [10.074, 6.372, 21.762], [2.679, 8.217, 17.618], [9.229, 2.46, 15.991], [2.718, 1.085, 17.693], [10.118, 8.136, 15.564], [6.34, 1.256, 19.288], [7.335, 8.981, 13.872], [8.079, 8.404, 18.438], [4.07, 4.697, 14.57], [1.062, 9.527, 14.978], [4.448, 3.124, 15.648], [4.802, 4.658, 17.81], [5.193, 1.232, 17.327], [1.629, 1.571, 14.916], [2.232, 4.355, 14.451], [8.854, 0.84, 11.091], [8.833, 6.822, 16.054], [2.508, 10.144, 12.52], [5.416, 1.193, 15.402], [2.661, 0.146, 14.373], [4.008, 9.954, 10.089], [0.846, 4.908, 15.709], [6.879, 2.171, 14.962], [9.191, -0.573, 18.1], [9.379, 0.755, 13.711], [4.265, 1.201, 13.907]]}, "run_times": ["melt and quench of 2 cells with the learned potential PET-MAD, 64 runs (169 atoms): 3,470 to 7,090 s each on 4 vCPUs (AMD EPYC, Intel Xeon).", "r²SCAN relaxation, 128 runs (169 atoms): 114 to 1,054 s each on 16 vCPUs (AMD EPYC, Intel Xeon).", "HSE06 single point, 4 runs (169 atoms): 475 to 845 s each on 16 vCPUs (AMD EPYC, Intel Xeon)."]}